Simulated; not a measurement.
{"property": "core-level binding energies and their shifts (XPS)", "surface": "α-cristobalite SiO₂(101) with 4.9 NH₂ per nm²", "species": "What this step leaves on the surface.", "step": "First ligand exchange, on α-cristobalite SiO₂(101) with 4.9 NH₂ per nm²: Hf(NEtMe)₄ binds at N–H and loses NEtMe as HNEtMe", "equation": "N–H* + Hf(NEtMe)₄ → N–Hf(NEtMe)₃* + HNEtMe", "notation": "A star marks what is bound to the surface. NEtMe is ethylmethylamido.", "molecules": ["Hf(NEtMe)₄, tetrakis(ethylmethylamido)hafnium (TEMAH)", "HNEtMe, ethylmethylamine"], "structure_from": "r²SCAN+rVV10 in our DFT code relaxed it, after a search with a learned potential. In that functional the step's energy is -0.91 eV, where a negative one is downhill. That doesn't show that the step occurs, and the product may have lower forms.", "series": ["Core levels after a step on several surfaces: Hf(NEtMe)₄ binds at X–H and loses NEtMe as HNEtMe, changing the surface", "Core levels after a step on α-cristobalite SiO₂(101) with 4.9 NH₂ per nm²: HfL₄ binds at N–H and loses L as HL, changing the ligand L"], "slab": "The slab was cut from the bulk crystal, with two sheets of tetrahedra. Its lowest layers are held at the bulk's places, and their cut bonds are capped with H. Its top was annealed with the learned potential PET-MAD-S 1.6, and r²SCAN+rVV10 then chose among several forms. Here its cell has 56 O, 32 Si, 11 N, 47 H, Hf and 9 C in all, on 1.63 nm², which makes 0.61 of the added species per nm². Its top sheet keeps the crystal's tilts. In r²SCAN+rVV10 another pattern of tilts is lower, by 9 meV for each NH₂. The clean face is metastable, as a rearranged form of a slab of 120 atoms lies about 0.1 eV lower in r²SCAN+rVV10.", "definition": "A binding energy is the energy that takes one electron out of that atom's core shell, with the other electrons relaxed and the nuclei held, as in the main line of an X-ray photoelectron spectrum (XPS). It counts from the clean face's vacuum level, with the substrate's own lines held where they are on the clean face, as spectra are aligned in practice. A measured spectrum counts from the sample's Fermi level, and so lies several eV lower, so it's the distances between the lines here, the substrate's included, that compare with one. A shift is this line less the other, so that a positive one is a higher binding energy. Its initial-state part is the change in the depth of the shell's Kohn–Sham level without a hole, and its final-state part is the rest, which is negative where the hole is better screened. Satellites, multiplets and vibrations are left out.", "method": "Plane-wave PAW DFT in VASP 6.6.1, in r²SCAN, HSE06 and PBEsol, all on that one structure, with a cutoff of 450 eV, real-space projectors, Gaussian smearing of 0.05 eV, the Γ point, and the Coulomb kernel cut off across the vacuum. The PAW files are O, Si_GW, N_GW, H, Hf_sv_GW and C. Each energy is the difference of two self-consistent total energies, with and without the hole (ΔSCF). The hole is spherical and has no spin, and the rest of the core is frozen. The runs have no spin. The electron leaves the slab. Our own classical correction turns the thin slab, with a hole in every cell, into a thick solid with one hole. It treats the hole as a charge in a layered dielectric (after Komsa and Pasquarello, Phys. Rev. Lett. 110, 095505, 2013), whose permittivity is the slab's own answer to a field in r²SCAN. With a hole the bands' fillings are held, with few or no empty bands, so VASP's warnings of too few bands and of their order are expected. The energy is minimised until a step gains under 3 meV, or for at most 16 steps (twice, if those still gain over 30), in PBEsol from the ground state's orbitals, and then in each other functional from the last one's. That aims at the state which grows out of the ground state, though where the hole pulls an empty level down, electrons can drift into it. Charges are Bader's, from critic2, and count the hole's own. They're only a rough guide to a shift, since a hole makes its atom's basin swell, and the border between two atoms of one element moves easily. So a species' gain of Bader electrons overstates what the hole draws from the slab, most of all where its atom is bonded to the surface. A bond here is a distance within about 0.4 Å of the sum of two covalent radii.", "scale": "The calculation gives only differences, so each functional is made to match one measured line of each element, which no shift depends on: Hf 4f7/2 at 14.2 eV from the Fermi level in hafnium (as given by the X-Ray Data Booklet), with HSE06 made to match r²SCAN on HfCl4 gas instead; N 1s at 405.52 eV in NH3 gas (as given by Jana and Herbert, 2023); C 1s at 290.84 eV in CH4 gas (as given by Wang and Chong, 2025); O 1s at 539.9 eV in H2O gas (as given by Ozaki et al., 2016); Si 2p3/2 at 107.1 eV in SiH4 gas (our estimate from the 107.3 eV that Ozaki et al., 2016 give for Si 2p, which we take for the doublet's centre). ", "known_errors": "Our lab check was on OH, water and small molecules on oxides, half of them on TiO₂. r²SCAN missed 14 measured shifts between two lines of one element in one sample by 0.30 eV on average, or 11% of their mean size (HSE06 by 0.31 eV and PBEsol by 0.29 eV), and by 1.1 at most, and had the right sign in 14 of the 14 of 0.2 eV or more. It missed 4 distances between lines of unlike elements by 0.34 eV on average, or 0.16% (HSE06 by 0.26 eV and PBEsol by 0.53 eV), and by 0.5 at most. That met our own marks. It had no case like this one, with such a species on this sort of substrate, so these values' errors may be larger. A transition metal's own line in a compound is less sure: r²SCAN missed 6 measured shifts of Ti, Cr, Fe and Co between gases by 0.45 eV on average, or 18% (HSE06 by 0.30 eV). The scale of Hf is set in a metallic crystal, and carries over to other materials less well. On such scales r²SCAN's binding energies of gases were off from measurements by -0.1 to +0.1 eV for Sn, -1.2 to -0.3 eV for Ti, -1.1 to -0.3 eV for Cr, +0.3 to +0.4 eV for Fe and +0.2 to +0.9 eV for Co (at most 0.3%), and no other element was tested. A distance between such a line and another element's has that error too, and shifts between like compounds should be surer. On the molecules by which we chose the PAW files, r²SCAN's shifts differed on average from those of all-electron PySCF, whose whole core relaxes, by 0.04 eV for Hf (2%; 3 molecules; 0.25 eV in the final-state part alone), 0.04 eV for N (1%; 8 molecules; 0.02 eV in the final-state part alone), 0.05 eV for C (1%; 10 molecules; 0.03 eV in the final-state part alone), 0.03 eV for O (2%; 8 molecules; 0.05 eV in the final-state part alone) and 0.18 eV for Si (7%; 6 molecules; 0.11 eV in the final-state part alone). In tests on a few insulators and semiconductors, a line moved by 0.03 eV on average and 0.16 at most with the holes twice as far apart, at the same coverage (21 holes, in PBEsol); by 0.03 eV on average and 0.10 at most with a thicker slab (9 holes, in PBEsol); by 0.01 eV on average and 0.08 at most with a finer k-mesh (15 holes, in PBEsol); by 0.03 eV on average and 0.13 at most with a cutoff of 600 eV and exact projectors (9 holes, in r²SCAN). Between our thin slabs of one compound, the distance of the substrate's own lines from each other varies by up to about 0.4 eV (0.7 in SrTiO₃). No shift of a surface species from a free molecule was checked against measurements, and such a one also has the error of the face's vacuum level. The lines are for this coverage, and include the field of the species in the other cells. In three PBEsol tests outside metals, a quarter of the coverage moved a line by 0.14 to 0.37 eV, or 14 to 27% of the species' change to the vacuum level. A line also depends on its structure: bonds 0.02 Å shorter moved one molecule's Hf 4f by 0.22 eV.", "substrate": {"about": "Its own lines are of a hole on one atom near the clean slab's middle, which is only 4 Å under its outermost atoms, moved by their initial-state shifts to the mean of that element's atoms there.", "binding_energy_eV": {"Si 2p3/2": {"r²SCAN": 107.02, "HSE06": 107.04, "PBEsol": 106.8}, "O 1s": {"r²SCAN": 536.35, "HSE06": 536.3, "PBEsol": 536.35}}, "electronic_permittivity_in_the_slab's_middle_in_r²SCAN": 2.2, "change_of_the_vacuum_level_from_the_clean_face's_in_r²SCAN_eV": 0.37}, "lines": [{"line": "Hf 4f7/2", "atom": "Hf1", "which_is": "Hf in C9H24HfN3, bonded to 3 N, and to 2 N of the surface", "atoms_like_it_with_itself": 1, "bond_lengths_ang": {"N": [2.04, 2.06, 2.08], "surface N": [2.11, 2.62]}, "height_over_the_clean_face's_outermost_heavy_atom_ang": 1.5, "binding_energy_eV": {"r²SCAN": 19.62, "HSE06": 19.62, "PBEsol": 19.32}, "shifts": [{"from": "free Hf(NEtMe)4's Hf bonded to 4 N", "eV": {"r²SCAN": -0.51, "HSE06": -0.51, "PBEsol": -0.54}, "initial-state_part_in_r²SCAN_eV": 0.02, "final-state_part_in_r²SCAN_eV": -0.53}], "in_r²SCAN": {"bader_charge_without_and_with_the_hole_e": [2.38, 2.38], "species'_gain_of_bader_electrons_with_the_hole": 0.26, "correction_for_the_hole's_images_already_included_eV": 2.26}}, {"line": "N 1s", "atom": "N2", "which_is": "N in C9H24HfN3, bonded to 2 C and Hf", "atoms_like_it_with_itself": 2, "bond_lengths_ang": {"C": [1.44, 1.45], "Hf": [2.04]}, "height_over_the_clean_face's_outermost_heavy_atom_ang": 3.0, "binding_energy_eV": {"r²SCAN": 401.67, "HSE06": 401.72, "PBEsol": 401.87}, "shifts": [{"from": "free Hf(NEtMe)4's N bonded to 2 C and Hf", "eV": {"r²SCAN": -1.08, "HSE06": -1.09, "PBEsol": -1.06}, "initial-state_part_in_r²SCAN_eV": -0.61, "final-state_part_in_r²SCAN_eV": -0.47}], "in_r²SCAN": {"bader_charge_without_and_with_the_hole_e": [-1.28, -1.2], "species'_gain_of_bader_electrons_with_the_hole": 0.12, "range_of_the_like_atoms'_initial-state_shifts_from_this_one_eV": [0.0, 0.06], "correction_for_the_hole's_images_already_included_eV": 2.33}}, {"line": "N 1s", "atom": "N3", "which_is": "N in C9H24HfN3, bonded to 2 C and Hf", "atoms_like_it_with_itself": 1, "bond_lengths_ang": {"C": [1.46, 1.46], "Hf": [2.06]}, "hydrogen_bonds": ["accepted from N, 2.09 Å from the H"], "height_over_the_clean_face's_outermost_heavy_atom_ang": 2.2, "binding_energy_eV": {"r²SCAN": 402.03, "HSE06": 402.07, "PBEsol": 402.22}, "shifts": [{"from": "free Hf(NEtMe)4's N bonded to 2 C and Hf", "eV": {"r²SCAN": -0.72, "HSE06": -0.75, "PBEsol": -0.72}, "initial-state_part_in_r²SCAN_eV": -0.17, "final-state_part_in_r²SCAN_eV": -0.55}], "in_r²SCAN": {"bader_charge_without_and_with_the_hole_e": [-1.31, -1.2], "species'_gain_of_bader_electrons_with_the_hole": 0.13, "correction_for_the_hole's_images_already_included_eV": 2.27}}, {"line": "C 1s", "atom": "C4", "which_is": "C in C9H24HfN3, bonded to 2 H, N and C", "atoms_like_it_with_itself": 3, "bond_lengths_ang": {"H": [1.1, 1.1], "N": [1.46], "C": [1.52]}, "height_over_the_clean_face's_outermost_heavy_atom_ang": 2.3, "binding_energy_eV": {"r²SCAN": 289.84, "HSE06": 289.87, "PBEsol": 289.85}, "shifts": [{"from": "free Hf(NEtMe)4's C bonded to 2 H, N and C", "eV": {"r²SCAN": -0.98, "HSE06": -0.99, "PBEsol": -0.98}, "initial-state_part_in_r²SCAN_eV": -0.36, "final-state_part_in_r²SCAN_eV": -0.62}], "in_r²SCAN": {"bader_charge_without_and_with_the_hole_e": [0.36, -0.74], "species'_gain_of_bader_electrons_with_the_hole": 0.09, "range_of_the_like_atoms'_initial-state_shifts_from_this_one_eV": [-0.15, 0.04], "correction_for_the_hole's_images_already_included_eV": 2.27}}, {"line": "C 1s", "atom": "C5", "which_is": "C in C9H24HfN3, bonded to 3 H and N", "atoms_like_it_with_itself": 3, "bond_lengths_ang": {"H": [1.09, 1.1, 1.1], "N": [1.44]}, "height_over_the_clean_face's_outermost_heavy_atom_ang": 4.2, "binding_energy_eV": {"r²SCAN": 289.75, "HSE06": 289.76, "PBEsol": 289.74}, "shifts": [{"from": "free Hf(NEtMe)4's C bonded to 3 H and N (the mean of 4 such atoms, at 290.79 eV in r²SCAN, which lie from 290.73 to 290.92)", "eV": {"r²SCAN": -1.04, "HSE06": -1.06, "PBEsol": -1.02}, "initial-state_part_in_r²SCAN_eV": -0.62, "final-state_part_in_r²SCAN_eV": -0.42}], "in_r²SCAN": {"bader_charge_without_and_with_the_hole_e": [0.36, -0.74], "species'_gain_of_bader_electrons_with_the_hole": 0.1, "range_of_the_like_atoms'_initial-state_shifts_from_this_one_eV": [-0.02, 0.28], "correction_for_the_hole's_images_already_included_eV": 2.41}}, {"line": "C 1s", "atom": "C6", "which_is": "C in C9H24HfN3, bonded to 3 H and C", "atoms_like_it_with_itself": 3, "bond_lengths_ang": {"H": [1.09, 1.09, 1.09], "C": [1.52]}, "height_over_the_clean_face's_outermost_heavy_atom_ang": 1.4, "binding_energy_eV": {"r²SCAN": 289.0, "HSE06": 289.0, "PBEsol": 288.97}, "shifts": [{"from": "free Hf(NEtMe)4's C bonded to 3 H and C", "eV": {"r²SCAN": -1.1, "HSE06": -1.11, "PBEsol": -1.14}, "initial-state_part_in_r²SCAN_eV": -0.41, "final-state_part_in_r²SCAN_eV": -0.69}], "in_r²SCAN": {"bader_charge_without_and_with_the_hole_e": [-0.01, -1.14], "species'_gain_of_bader_electrons_with_the_hole": 0.06, "range_of_the_like_atoms'_initial-state_shifts_from_this_one_eV": [-0.02, 0.12], "correction_for_the_hole's_images_already_included_eV": 2.22}}, {"line": "N 1s", "atom": "N7", "which_is": "surface N bonded to 2 H and Si, and to Hf of the species", "atoms_like_it_with_itself": 1, "bond_lengths_ang": {"H": [1.02, 1.03], "Si": [1.76], "species Hf": [2.62]}, "hydrogen_bonds": ["donated to N, 2.37 Å from the H"], "height_over_the_clean_face's_outermost_heavy_atom_ang": -0.4, "binding_energy_eV": {"r²SCAN": 403.3, "HSE06": 403.36, "PBEsol": 403.21}, "in_r²SCAN": {"bader_charge_without_and_with_the_hole_e": [-1.65, -1.44], "correction_for_the_hole's_images_already_included_eV": 2.12}}, {"line": "N 1s", "atom": "N8", "which_is": "surface N bonded to H and Si, and to Hf of the species", "atoms_like_it_with_itself": 1, "bond_lengths_ang": {"H": [1.02], "Si": [1.69], "species Hf": [2.11]}, "hydrogen_bonds": ["accepted from N, 2.39 Å from the H"], "height_over_the_clean_face's_outermost_heavy_atom_ang": 0.0, "binding_energy_eV": {"r²SCAN": 401.26, "HSE06": 401.3, "PBEsol": 401.36}, "in_r²SCAN": {"bader_charge_without_and_with_the_hole_e": [-1.8, -1.44], "correction_for_the_hole's_images_already_included_eV": 2.14}}], "agreement_of_the_functionals": {"shifts_whose_sign_they_agree_on": 6, "shifts_whose_sign_they_disagree_on": 0, "their_mean_span": "0.03 eV, or 3% of the shifts' mean size"}, "clean_face's_top_atoms'_binding_energies_in_r²SCAN_eV": ["N bonded to 2 H and Si, 0.0 Å deep: 403.10", "N bonded to 2 H and Si, 0.4 Å deep: 403.08"], "structure": {"about": "In Å, with z along the outward normal. The atoms with lines are numbered, and the rest of the species and the slab's nearest atoms follow.", "cell_ang": [[12.857, 0.0, 0.0], [-2.052, 12.692, 0.0], [0.0, 0.0, 24.0]], "atoms": ["Hf1 0.00 0.00 0.00", "N2 1.38 -0.24 1.49", "N3 -0.72 1.81 0.66", "C4 -0.02 3.09 0.77", "C5 1.64 0.54 2.67", "C6 1.20 3.19 -0.12", "N7 -1.83 -0.11 -1.87", "N8 1.47 -0.06 -1.51", "C 3.61 -1.39 1.34", "C 2.09 -1.51 1.49", "H 3.88 -0.89 0.41", "H 4.04 -0.83 2.17", "H 4.07 -2.38 1.33", "H 1.87 -2.07 2.42", "H 1.70 -2.13 0.67", "H 0.97 1.40 2.71", "H 1.49 -0.05 3.59", "H 2.67 0.94 2.71", "C -3.31 -2.78 -0.07", "C -1.78 -2.69 -0.11", "N -1.21 -1.57 0.63", "C -1.39 -1.74 2.06", "H -3.78 -1.86 -0.43", "H -3.67 -2.95 0.95", "H -3.66 -3.59 -0.69", "H -1.37 -3.64 0.27", "H -1.45 -2.63 -1.15", "H -0.86 -0.95 2.61", "H -0.98 -2.71 2.40", "H -2.44 -1.70 2.36", "C -1.90 1.80 1.51", "H 1.68 4.15 0.03", "H 0.92 3.12 -1.18", "H 1.92 2.40 0.10", "H -0.72 3.91 0.53", "H 0.27 3.25 1.82", "H -2.61 2.59 1.21", "H -1.65 1.99 2.56", "H -2.42 0.84 1.45", "H -2.45 -0.52 -1.17", "H 2.36 -0.20 -1.05", "H -2.10 0.87 -1.93", "Si 1.72 0.70 -3.00", "Si -2.06 -0.87 -3.44", "H -1.71 2.73 -0.93", "H 3.22 5.56 -1.05", "H 1.59 -2.43 -1.76", "O -1.23 -2.25 -3.51", "H 1.47 -3.94 -1.08", "H -3.25 -6.15 -0.75", "H -3.33 3.06 -1.32", "O -1.54 0.20 -4.53", "H 4.27 -3.24 -1.21", "O 0.40 1.58 -3.38", "N -2.35 3.20 -1.55", "O 3.01 1.71 -2.96", "O 1.95 -0.37 -4.21", "H 5.83 -2.89 -0.73", "O -2.35 -4.58 -2.94", "O -3.60 -1.26 -3.73", "N 1.84 -3.41 -1.86", "N -3.88 -6.33 -1.52", "O -0.68 4.88 -2.94"]}, "run_times": ["the ground state of a slab in VASP, in PBEsol and then r²SCAN and then HSE06, with its answer to a field (156 atoms): 2,358 s on 16 vCPUs (AMD EPYC).", "a core hole of a slab in VASP, in PBEsol and then r²SCAN and then HSE06, 8 runs (156 atoms): 1,089 to 1,610 s each on 16 vCPUs (AMD EPYC, Intel Xeon)."]}